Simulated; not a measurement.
{"formula": "La6Bi3SbTe2", "space_group": "C2/m", "property": "plasma frequency and Fermi velocity", "method": {"name": "r²SCAN+rVV10", "program": "The DFT code and BoltzTraP2 26.3.1", "known_error": "In our tests on 28 metals, its plasma frequencies missed the measured ones by 13% in the median and were mostly too high, most of all in the magnets Fe and FeSn, at 1.7 and 2.6 times the measured."}, "notes": ["BoltzTraP2 interpolated the bands from 2799 irreducible k-points. The sums over the Fermi surface are at 300 K, without spin–orbit coupling. The plasma frequency is Drude's, unscreened. All electrons are taken to have one mean free path λ, which isn't calculated. Correlations that make electrons heavier are left out."], "structure": {"cell": {"a": 20.192, "b": 4.637, "c": 9.272, "beta": 103.13}, "sites": [["La", "4i", 0.1648, 0, 0.58], ["La", "4i", 0.1655, 0, 0.085], ["La", "4i", 0.4991, 0, 0.7455], ["Bi", "2a", 0, 0, 0], ["Bi", "4i", 0.3321, 0, 0.6671], ["Sb", "2c", 0, 0, 0.5], ["Te", "4i", 0.3329, 0, 0.1658]], "relaxed_in": "r²SCAN+rVV10", "starting_structure": "a calculated one from the Alexandria database"}, "values": {"plasma_frequency_eV": 3.27, "rms_fermi_velocity_1e5_m_per_s": 6.3, "resistivity_times_mean_free_path_1e-16_ohm_m2": 29.4, "lowest_plasma_frequency_eV": 3.21, "highest_plasma_frequency_eV": 3.31, "resistivity_times_mean_free_path_along_best_axis_1e-16_ohm_m2": 28.6, "resistivity_times_mean_free_path_along_worst_axis_1e-16_ohm_m2": 30.9}, "ground_state": {"method": "r²SCAN+rVV10", "program": "dft", "energy_above_hull_meV_per_atom": 6, "magnetic_order": "none"}, "notes_on_the_results": {"notes": ["The plasma frequency is 3.31 eV along b, 3.29 at 6° from the normal to the ab plane and 3.21 at 6° from a, with a root mean square of 3.27. On their own k-mesh, these sums have 0.36 states per eV and atom at the Fermi level.", "The resistivity times λ is 28.6 × 10⁻¹⁶ Ω m² along b, 28.9 at 3° from the normal to the ab plane and 30.9 at 3° from a, with a harmonic mean of 29.4."]}, "run_times": {"this_property": ["r²SCAN+rVV10 single point with band energies, 10 runs (12 atoms, 120 k-points): from 23 s (bands at 58 k-points) to 1.9 min (bands at 1,399 k-points) on 16 vCPUs (AMD EPYC), summing to 9.9 min.", "BoltzTraP2, band interpolation and Boltzmann transport, 5 runs (12 atoms, 4 bands): from 3 s (58 irreducible k-points) to 38 s (2,799 irreducible k-points) on 4 vCPUs (AMD EPYC), summing to 54 s.", "Together these used 2.7 vCPU-hours."]}}